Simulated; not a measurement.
{"formula": "KFe(CO3)(PO4)", "space_group": "P2_1", "property": "altermagnetism and spin splitting", "method": {"name": "r²SCAN+U (U = 2.5 eV on Fe)", "program": "dft", "known_error": "Its classing of a given order agreed with a second analysis for all 137 antiferromagnets in our tests, so it is as sure as the calculated order and structure."}, "notes": ["These values belong to the calculated collinear order, which may well not be the real one, and another order would have others.", "In the calculated order, spins are opposed in half of the Fe–Fe pairs at 4.73 Å and in half at 5.10 Å. The real crystal's pattern can be another.", "The remaining notes are on the crystal's structure and ground state.", "In our tests on oxides, the gap in r²SCAN with a U missed measured ones by 0.5 eV on average, and was about as often too wide as too narrow.", "r²SCAN+U can choose the wrong magnetic order, or give one to a crystal that really has none."], "caution": "The crystal's structure or ground state is in some doubt; see the notes after the results.", "structure": {"cell": {"a": 5.17, "b": 6.394, "c": 10.278, "beta": 91.71}, "sites": [["K", "2a", 0.244, 0, 0.2697], ["Fe", "2a", 0.2081, 0.8833, 0.8697], ["C", "2a", 0.2853, 0.8758, 0.632], ["P", "2a", 0.2822, 0.3775, 0.9394], ["O", "2a", 0.0578, 0.872, 0.6796], ["O", "2a", 0.1326, 0.3735, 0.0662], ["O", "2a", 0.2155, 0.1889, 0.8537], ["O", "2a", 0.2208, 0.5698, 0.8553], ["O", "2a", 0.3253, 0.8757, 0.5141], ["O", "2a", 0.4246, 0.8788, 0.0239], ["O", "2a", 0.4686, 0.8778, 0.7201]], "relaxed_in": "r²SCAN+U (U = 2.5 eV on Fe)", "starting_structure": "a calculated one from the Materials Project"}, "values": {"is_altermagnet": false, "largest_spin_moment_within_a_sphere_μB": 3.82, "best_other_order_less_best_altermagnet_meV_per_magnetic_atom": -8.4}, "ground_state": {"method": "r²SCAN+U", "program": "dft", "energy_above_hull_meV_per_atom": 85, "magnetic_order": "antiferromagnetic"}, "notes_on_the_results": {"notes": ["It isn't an altermagnet, since a translation takes one spin's atoms to the other's, which makes the two spins' bands the same at every k-point. Of the orders that were searched, the best altermagnet lies 8.4 meV per Fe higher. That compares the best order of each sort on the structure and k-points of the search's rougher runs, and so leaves out what each gains by relaxing.", "The remaining notes are on the crystal's structure and ground state.", "The crystal's relaxation moved far from the starting structure.", "Started from a learned potential's guess instead, DFT relaxes the crystal into another form, with space group P-1 and 13.18 Å³ per atom, which is 18 meV per atom lower, and which the energy above the hull doesn't count.", "Another structure of this formula, one from the Materials Project in space group P2_1 too, with much the same sites but 12% smaller in volume, lies 10 meV per atom below the crystal."]}}